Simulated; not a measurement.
{"formula": "Sr2HgBr6", "space_group": "P2_1/c", "property": "orbital make-up of the electronic states", "method": {"name": "r²SCAN+rVV10, with Löwdin's projections of the states", "program": "our DFT code", "known_error": "In our tests on 61 crystals, our DFT code and VASP agreed within 0.05 eV on a centre and 1 point on a share nine times in ten, but another choice of orbitals often changes a share by 10 to 60% of itself, and typically moves a centre by 0.1 eV, or by 0.3 for an early metal's d and 0.7 for a metal's p."}, "notes": ["Our DFT code projects the states on free atoms' orbitals, made orthogonal by Löwdin's method, and our own script averages over energy, so counts and shares are approximate.", "A shell's centre is the mean energy of the middle 80% of its filled states, over all its element's atoms, and its marks are the means around their 10% and 90% points. Its count includes its share of the bonds, so a formally empty shell has one too.", "Energies are from the valence-band top, and states are counted down to −17 eV. A shell may have gaps between its marks, so its centre is a mean and needn't be a level. Weight in a distant band can pull a mark far out, and the centre too.", "The shares of the highest filled and the lowest empty state are means over any states that are degenerate with them. Those within 0.3 eV can differ, since a flatter band nearby can outweigh that state.", "The empty d shell of Sr is projected on for the shares, and not for the counts.", "The d shell of Sr is wide enough to take in part of the neighbours' states, so its weight in the filled states can be too high.", "These states are calculated without spin–orbit coupling, which would split Br 4p and Hg 5d.", "The remaining notes are on the crystal's structure and ground state.", "The gap of a halide in r²SCAN+rVV10 is typically 25 to 35% too narrow, by our tests."], "caution": "Some of these results are doubtful; see the notes after them.", "values": {"filled_shells": {"Hg 5d": {"electrons_per_atom": 10.0, "centre_eV": -5.67, "lower_mark_eV": -6.0, "upper_mark_eV": -4.4}, "Br 4p": {"electrons_per_atom": 5.7, "centre_eV": -1.61, "lower_mark_eV": -3.1, "upper_mark_eV": -0.5}}, "shares_within_0.3_eV_of_the_valence_band_top_percent": {"Br 4p": 89, "Hg 5d": 8, "Sr 4d": 1, "the rest": 1}, "shares_within_0.3_eV_of_the_conduction_band_bottom_percent": {"Br 4p": 37, "Sr 4d": 3, "the rest": 60}, "shares_of_the_highest_filled_state_percent": {"Br 4p": 93, "Hg 5d": 6, "the rest": 1}, "shares_of_the_lowest_empty_state_percent": {"Br 4p": 32, "Sr 4d": 1, "the rest": 67}}, "structure": {"cell": {"a": 6.912, "b": 8.062, "c": 11.883, "beta": 124.45}, "sites": [["Sr", "4e", 0.2951, 0.1165, 0.749], ["Hg", "2a", 0, 0, 0], ["Br", "4e", 0.1297, 0.0317, 0.2582], ["Br", "4e", 0.2228, 0.6764, 0.0577], ["Br", "4e", 0.4064, 0.1767, 0.0622]], "relaxed_in": "r²SCAN+rVV10", "starting_structure": "a calculated one from the Alexandria database"}, "ground_state": {"method": "r²SCAN+rVV10", "program": "our DFT code", "energy_above_hull_meV_per_atom": 17, "magnetic_order": "none"}, "notes_on_the_results": {"notes": ["The rest of the states lies in shells that aren't named, such as most elements' outer s, or in no orbital, as between the atoms. At the conduction-band bottom it is so large that the named shells are a poor description. Most metals' empty p shells aren't projected on, so their neighbours' counts and shares take in part of that weight."]}, "run_times": {"this_property": ["Our DFT code, r²SCAN+rVV10 single point with density of states, 2 runs (18 atoms, 36 k-points, 336-point k-mesh for the density of states): 58 to 67 s each on 16 vCPUs (Intel Xeon).", "Of these, the runs added for the analysis of the shells (methods run: r²SCAN+rVV10) used 15 vCPU-minutes.", "Of these, the runs added for the analysis of the band edges (methods run: r²SCAN+rVV10) used 18 vCPU-minutes.", "A calculation may also rest on runs that weren't added for it."]}}